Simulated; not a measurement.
{"formula": "ScHfFeCo", "space_group": "P4mm", "property": "optical response and colour of a metal", "method": {"name": "r²SCAN", "program": "dft", "known_error": "In our tests on 21 metals, its reflectance near 633 nm missed the measured one by 4 percentage points in the median, but by 19 to 28 in copper, TiN and AuAl₂, and in an earlier test by 38 in VN."}, "notes": ["The spectrum is that of independent particles, without local fields or spin–orbit coupling. The free electrons' damping isn't calculated, but taken as 0.1 eV. The transitions between bands are smeared by 0.1 eV, and their lifetimes, which would smooth peaks and dips, are left out.", "A reflectance is a flat surface's at normal incidence, and the colour is that of its mirror reflection in daylight. They and ε are means over polarisations. The film is free-standing and has that mean ε, and the sunlight is AM1.5G. The sphere is far smaller than the wavelength, and a value for a range is a mean over photon energy. The dip is the lowest clear local minimum from 390 to 750 nm, and its place is only rough.", "These are the figures of the magnetic order that is given, and can change much with that order. The plasma energy and colour can be far off if the moments are false.", "The lowest plasmon is taken as the first energy at which ε₁ rises through zero with an ε₂ under 2, or under 5 if that zero is sharp. The strongest peak of energy loss can lie far higher. Over 8 eV ε₁ often grazes zero, so the plasmon can be many eV wide, and another zero could have counted. Its energy hasn't been tested against measurement.", "The remaining notes are on the crystal's structure and ground state.", "r²SCAN puts the magnetic metals Cr, Fe and Co too low in energy beside many of their compounds, so one that has been made can seem unstable, most of all where that element is among its competing phases.", "r²SCAN can give a metal moments that are too large, or that the real one lacks, and can choose the wrong order."], "structure": {"cell": {"a": 3.14, "c": 6.232}, "sites": [["Sc", "1a", 0, 0, 0], ["Hf", "1a", 0, 0, 0.4929], ["Fe", "1b", 0.5, 0.5, 0.2565], ["Co", "1b", 0.5, 0.5, 0.74]], "relaxed_in": "r²SCAN", "starting_structure": "a calculated one from the Alexandria database"}, "values": {"unscreened_plasma_energy_of_free_electrons_eV": 3.51, "least_unscreened_plasma_energy_over_polarisations_eV": 3.35, "polarisation_of_plasmon_and_onset": "none, as they are those of the mean ε", "lowest_plasmon_eV": 15.01, "interband_onset_eV": null, "reflectance_percent": {"450 nm": 47, "550 nm": 49, "633 nm": 50, "650 nm": 50}, "permittivity_at_633_nm": {"ε1": 7.1, "ε2": 20}, "dip_in_reflectance": {"wavelength_nm": 440, "reflectance_percent": 46}, "interband_ε2": {"0.5 eV": 24, "0.75 eV": 26, "1 eV": 26, "1.25 eV": 21, "1.5 eV": 23, "2 eV": 20, "3 eV": 20, "5 eV": 11}, "colour_CIELAB": {"L*": 75, "a*": 0, "b*": 2, "C*": 2}, "sunlight_absorbed_by_an_opaque_piece_percent": 48, "daylight_through_a_10_nm_film_percent": 23, "width_of_hyperbolic_range_eV": 0.0, "absorption_of_a_small_sphere_in_water_um2_per_um3": {"400 to 700 nm": 11, "700 to 1350 nm": 4.6}, "mean_interband_ε2_from_800_to_2500_nm": 24}, "ground_state": {"method": "r²SCAN", "program": "dft", "energy_above_hull_meV_per_atom": 93, "magnetic_order": "ferrimagnetic", "kind_of_order_is_decided_in_this_method": false}, "notes_on_the_results": {"notes": ["The free electrons' plasma energy is 3.51 eV (3.6 across c and 3.4 along c). The mean ε₁ first rises through zero at 0.61 eV, but with an ε₂ of 29 that is too damped to count as a plasmon. The lowest zero that is sharp, or has little loss, is the plasmon at 15.01 eV.", "Up to 8 eV, the mean ε₂ of the transitions between bands has local peaks of 27 at 0.9 eV and 21 at 3.1 eV. It is already over 1 at 0.3 eV, the lowest energy that is looked at, so no onset is given. A clear window, in which it stays under 1 just above the plasmon, is looked for only where the plasmon lies under 5 eV.", "At 633 nm, depending on the polarisation, it reflects 48% across c and 52% along c, a contrast of 4 points.", "The absorption of a small sphere of it in water has no strong, clear peak between 0.5 and 5 eV, but rises to 46 μm² per μm³ by 5 eV. The sphere's plasmon needs ε₁ near −3.5 and a small ε₂.", "From 0.53 eV to 0.66 eV, ε₁ is negative for one polarisation and positive for another, and that is the widest of several such stretches. But to count as hyperbolic it has to be larger in size than ε₂ in both, and no such range is 0.05 eV wide. Within that stretch it comes nearest at 0.58 eV, where ε is −8.1 + 30i across c and 7.0 + 28i along c."]}, "run_times": {"this_property": ["r²SCAN single point with independent-particle optics (4 atoms, 3,388 k-points, 847-point k-mesh for the optics, 77 bands, k·p interpolation between the k-points, spin-polarised): 2.9 min on 4 vCPUs (AMD EPYC)."]}}